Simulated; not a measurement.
{"formula": "YTaO4", "space_group": "P2/c", "property": "vacancy", "of": {"defect": "Ta vacancy", "charge": 0}, "method": {"name": "r²SCAN supercell, relaxed in a fixed cell", "program": "dft", "known_error": "In 25 pure metals the vacancy's energy was 0.3 eV from the measured one on average and up to 1.1 eV off, and five vacancies other than O's in compounds with a gap were 0.2 to 1.1 eV too low; no alloy or metallic compound was checked, and of magnetic compounds only two oxides, whose O vacancies were 0.3 and 0.9 eV too high."}, "notes": ["It is in a supercell of 96 atoms that repeats every 10.9 Å.", "In the compound the chemical potential of Ta is at most its element's, and wherever it is lower, the vacancy costs less by as much.", "Only the neutral defect was calculated, though in a crystal with a gap a charged one may cost less.", "The values leave out spin–orbit coupling.", "The remaining notes are on the crystal's structure and ground state.", "In a wide-gap oxide of Ti, V, Nb, Ta, Mo or W, the gap in r²SCAN is typically 0 to 15% below the measured edge of absorption, by our tests."], "caution": "Some of these results are doubtful; see the notes after them.", "structure": {"cell": {"a": 5.115, "b": 5.459, "c": 5.305, "beta": 96.46}, "sites": [["Y", "2e", 0, 0.234, 0.25], ["Ta", "2f", 0.5, 0.6947, 0.25], ["O", "4g", 0.2512, 0.0841, 0.5994], ["O", "4g", 0.2683, 0.4367, 0.9925]], "relaxed_in": "r²SCAN", "starting_structure": "a measured one from the Crystallography Open Database"}, "values": {"formation_energy_with_its_atom_put_in_its_element_eV": 14.83, "the_same_with_no_atom_moved_eV": 19.09, "element_as": "bcc Ta (space group Im-3m)", "change_of_net_moment_muB": 1.0}, "ground_state": {"method": "r²SCAN", "program": "dft", "energy_above_hull_meV_per_atom": 0, "magnetic_order": "none"}, "notes_on_the_results": {"notes": ["Relaxing moves the nearest atoms: 6 O by between 1.15 Å inwards and 0.31 Å outwards. That counts only the distance from the site, and the whole move is up to 2.02 Å. The distances that shorten by 0.4 Å or more, to under 3.6 Å, are 1 O–O from 2.85 to 1.30 Å, 1 O–O from 3.20 to 1.39 Å, 1 O–Y from 4.51 to 3.32 Å, 1 O–Y from 4.93 to 3.42 Å, 1 O–Y from 4.20 to 3.44 Å, 1 O–Y from 5.34 to 3.44 Å and 5 more, which may include new bonds.", "The crystal's gap in r²SCAN is 4.59 eV, and the vacancy leaves 2.0 electrons in it, about 0.5 eV above the valence band, and 1.0 empty states in it, about 1.4 eV above the valence band. Further filled levels lie up to about 0.3 eV above the valence band.", "Many real oxides, nitrides and halides trap a hole on one or two anions beside a cation's vacancy, and a functional without exact exchange tends to spread it. So such a vacancy's empty levels may lie much deeper in the gap, and nothing here shows that it is a shallow acceptor.", "A learned potential (PET-OMat) gave DFT its first guess. It also pushed the atoms around this vacancy to look for other minima, and the lowest that it reached in that way led DFT to the form that counts. Such a search can miss a still lower one. Six further starting structures for DFT had a new bond or two between the vacancy's anions. Those gave no clearly lower form. Also relaxed: the same site from a starting structure with bonded anions, 0.31 eV higher (its largest move is O's 1.67 Å, its shortest new contact is O–O at 1.27 Å and its highest filled level lies about 0.5 eV above the valence band); the same site from its first guess, 0.74 eV higher (its largest move is O's 0.87 Å, its shortest new contact is O–O at 1.20 Å and its highest filled level lies about 0.7 eV above the valence band); the same site from a starting structure with bonded anions, 1.47 eV higher (its largest move is O's 1.55 Å, its shortest new contact is O–O at 1.42 Å and its highest filled level lies about 0.7 eV above the valence band); the same site from a starting structure with bonded anions, 1.81 eV higher; the same site from a starting structure with bonded anions, 2.68 eV higher; the same site from the undistorted crystal, 3.12 eV higher; the same site from a starting structure with bonded anions, 3.15 eV higher; the same site from a starting structure with bonded anions, 3.81 eV higher."]}, "run_times": {"this_property": ["The learned potential PET-OMat, relaxations of a supercell with a vacancy (95 atoms, 1 defect position): 3.1 min on 16 vCPUs (AMD EPYC).", "r²SCAN relaxation in a fixed cell, 19 runs (9 k-points): from 66 s (96 atoms, 5 steps) to 4.3 min (95 atoms, spin-polarised, 11 steps) on 16 vCPUs (AMD EPYC), summing to 47 min.", "r²SCAN single point, 19 runs (95 atoms, spin-polarised): from 51 s (9 k-points) to 3.1 min (16 k-points) on 16 vCPUs, summing to 25 min.", "r²SCAN single point, 2 runs (12 atoms): 9 s (72 k-points) and 11 s (128 k-points) on 4 vCPUs (AMD EPYC).", "Together these used 20 vCPU-hours.", "Its runs, timed or not, include those on the perfect crystal, but not any shared ones behind its element's energy."]}}